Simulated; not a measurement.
{"film": "amorphous In–Ga–Zn oxide (In:Ga:Zn = 1:2:1)", "defect": "one N in place of an O", "series": "N atoms in place of O in amorphous In–Ga–Zn oxide (In:Ga:Zn = 1:2:1), from site to site", "method": "Plane-wave PAW DFT in our DFT code, at the one k-point (¼, ¼, ¼) and at the film's own fixed lattice. r²SCAN found the structures, with the middle of a smooth cutoff at 330 eV in the searches and then at 540 eV. HSE06, DD-PBE0 and HISS are single points at those structures, at 510 eV. DD-PBE0 has 1/ε∞ = 0.287 of exact exchange, by the film's calculated ε∞, and HISS is a double range-separated hybrid. An even number of electrons was relaxed without spin, and then tested for a lower magnetic state in r²SCAN, but not in the hybrids. \"HSE06, relaxed\" is no single point, but has each structure converged again in HSE06. At each charge DFT relaxed starting structures about the site. Where a first round of those gave a form of the wanted sort, with an even number of electrons, a learned potential proposed more. The lowest form of that sort was taken, which needn't be the lowest in the cell. Where hops were searched, it then settled, step by step, into any lower minimum that it reaches with its charge kept, either over less than 0.2 eV or, if that minimum is no hop away, by a way no higher than its lowest hop. The film wasn't annealed about it. At −1 it's the ion N³⁻ at the chosen O's site, or within 2.5 Å of it. At 0 that N has one hole, and at +1 it's bonded to a neighbouring O, wherever the two then lie. A lone N with two holes, or one that is bonded to several O, wasn't searched. A single hole counts as trapped if two atoms have at least 0.45 of its spin in r²SCAN, by Hirshfeld's moments. r²SCAN tends to spread a hole, and to distort the film too little about it. It may find none where a hybrid would, and the hybrids' single points may bind one too weakly. That, or a missed form, would make the correlation energy U too low. A formation energy has the Fermi level at the same method's conduction edge, counts N from ½N₂ and O from ½O₂ at rest, and has Kumagai and Oba's correction for a charge's images. A level (q/q′) is the Fermi level at which those charges' lowest forms tie. Unless they say otherwise, levels are counted from the same method's conduction edge in the perfect cell, with its atoms at rest, so a positive one is in the band. The valence edge is that cell's highest filled level, and a level under it means that the holes would rather be in the band. Two charges' forms may lie at different places, and what is calculated from both then includes the energy of that move. The edges are from a 2×2×2 mesh through Γ. Electrons that spread over more than a quarter of the atoms are the band's, and give no value. Atoms' charges and spins, lengths and harmonic wavenumbers are r²SCAN's, the last with all but the defect's own atoms held. A free energy adds the ideal gases, those atoms' modes and an O₂'s spin states, less the chosen O's three modes for each O of the film that those atoms include or replace, and no other change in the film's vibrations or edges. To see whether the glass itself had relaxed, each of r²SCAN's forms was undone and relaxed, which can miss a gain. A form one hop away wasn't, and may include one. It's the end of a hop that was recorded, and others may end lower. In, Ga and Zn count as bonded to O, F or N within 2.65, 2.35 and 2.5 Å, and to Cl within 0.35 more. Two anions are bonded within 2.1 Å, or 2.3 with Cl. A metal's count of O leaves out an added O₂. Its bond to O is broken or made if it passes that length by 0.15 Å on both sides. Coordinates are in Å from the middle of the defect's anions, or from the O that has most of a lone hole, as are a form's distances to the chosen site and to other forms. The film's change leaves out any atom that is added or taken out, with its bonds.", "film's_making": "The film is modelled by 8 cubic, periodic and stoichiometric cells of 171 atoms, with no surface and no hydrogen of their own. A learned potential cooled each from a melt, at 10 K/ps from 1,900 to 700 K, at no pressure. r²SCAN relaxed the cells to zero pressure, though a cube keeps a shear stress of about 1 GPa, and aged them: it put a vacancy (neutral, and +2) or a proton at each O, or a hydride beside each metal atom, relaxed, undid that and relaxed again, and kept any form that was over 0.04 eV lower with no O–O or metal–metal bond. A wider search can still find lower ones. A sputtered or ALD film isn't made so, and its structure may differ.", "known_errors": "At 30 sites of ten such defects in three compositions, r²SCAN's search was repeated with up to twice the starts and other random shakes. Of their 55 forms, 51 kept their energy within 0.05 eV. The other four differed by 0.3 to 0.5 eV (20 to 35% of r²SCAN's mean gap), two each way, so a search can miss a lower form. In cells four times as large, relaxed again in r²SCAN at the lower cutoff and with no new search, 55 formation energies moved by 0.13 eV, and 39 levels by 0.12 (root mean squares; both about 9% of that gap). Those of charged added O, of two holes and of two trapped electrons moved by up to 0.5. At the same structures, 16 r²SCAN levels differed in VASP by 0.04 eV, and 47 formation energies by 0.08 (root mean squares; 3 and 6% of that gap). From each method's conduction edge, 27 two-electron levels of added O, and of N, F or Cl in an O's place, lay on average 0.60 eV higher in r²SCAN than in the RPA with G₀W₀'s edge, and 0.42 higher in HSE06 (20 and 14% of G₀W₀'s gap). DD-PBE0's and HISS's differed from the RPA's by 2 and 4% of it (root mean squares).", "lab_check": "No energy or level of this defect in an amorphous film was compared with a measurement, so those and their trends with composition are unchecked. In crystals, the enthalpies of making Zn₃N₂, GaN and InN from their metals' oxides and N₂, with O₂ given off, were compared with measured ones, at 298 K and with r²SCAN's harmonic modes. HSE06's were 8% too low (0.39 eV for each N; a root mean square), which misses our bar of 0.2 eV, DD-PBE0's 8%, r²SCAN's 6% and HISS's 3%. HSE06's changes between metals were off by 22% of the measured changes, within our bar of 50%. In crystalline ZnO, the (0/−1) level's depth under the conduction edge was compared with a measured optical threshold. HSE06's was 45% too shallow (0.95 eV), which misses our bar of 0.3 eV, r²SCAN's 72%, DD-PBE0's 30% and HISS's 27%, though a threshold can overstate a level's depth. There HSE06 puts most of the neutral form's hole on N, as is observed. The level's change between oxides is unchecked. HSE06's gap of amorphous InGaZnO₄ is 21% under measured ones, and DD-PBE0's and HISS's are 8 to 9% over.", "cell": {"atoms": "In18 Ga36 Zn18 O99", "side_Å": 12.93, "film's_density_g/cm³": 5.66}, "site": "cell 8, site 113 (Ga2Zn), an O that was chosen at random, apart from its cell's others", "that_O_in_the_perfect_film": {"its_metals_(and_how_many_O_each_has)": "Ga at 1.84 Å (4 O), Zn at 1.88 Å (4 O), Ga at 1.88 Å (4 O)", "Bader_charge_e": -1.3, "electron's_potential_energy_over_the_mean_at_O_eV": -0.23, "atoms_within_3.5_Å_of_it_xyz": "O 0.00 0.00 0.00; Ga -0.37 1.45 -1.06; Zn -1.34 -1.30 -0.20; Ga 1.77 -0.40 0.50; O 2.34 -0.79 -1.16; O 2.12 1.06 1.58; O -1.08 0.60 2.66; O 0.09 0.96 -2.77; O -2.15 1.91 -0.95; O 0.68 2.89 -0.67; Ga 0.73 0.86 2.85; O -2.94 -0.68 0.86; O 2.01 -1.84 1.65; Zn 1.84 0.27 -2.74; O -1.21 -3.22 0.12"}, "cell's_gap_eV": {"r²SCAN": 1.71, "HSE06": 2.87, "DD-PBE0": 3.94, "HISS": 3.82, "HSE06, relaxed": 2.92}, "calculated_static_permittivity_in_the_correction": 12.2, "charges": [{"charge": "+1", "starting_structures": "33", "it_is": "N bonded to an O", "bonds": ["O–N at 1.505 Å"], "its_anions": [{"atom": "O", "its_metals_(and_how_many_O_each_has)": "Ga at 1.88 Å (4 O), Zn at 2.28 Å (5 O)", "Bader_charge_e": -0.9}, {"atom": "N", "its_metals_(and_how_many_O_each_has)": "Zn at 1.93 Å (3 O), Ga at 1.93 Å (3 O), Ga at 1.95 Å (3 O)", "Bader_charge_e": -0.92}], "from_the_chosen_site_Å": 1.27, "film's_change": {"furthest_move": "O by 1.16 Å", "move_over_0.5_Å": "4 O and 2 Zn", "bonds_broken": "1 Ga–O and 1 Zn–O", "bonds_made": "2 Zn–O"}, "atoms_within_3.5_Å_xyz": "O -0.18 0.36 0.63; N 0.18 -0.36 -0.63; Zn -0.94 -1.92 -0.45; Ga -0.15 0.91 -2.05; Ga 1.34 0.60 1.72; Ga 2.07 -0.86 -0.54; O 2.66 0.62 0.44; Zn -1.36 2.02 1.67; O -2.80 -1.13 -0.23; O 0.93 2.39 -1.77; O -1.90 1.46 -2.04; O -1.45 -2.24 1.71; O 0.61 2.09 2.45; O 2.30 -2.34 0.54; Ga -2.87 -0.96 1.69", "its_own_atoms'_wavenumbers_cm⁻¹": [828, 665, 647, 512, 338, 231], "formation_energy_eV": {"r²SCAN": 4.42, "HSE06": 4.52, "DD-PBE0": 5.01, "HISS": 5.13, "HSE06, relaxed": 4.53}, "of_which_the_images'_correction_in_r²SCAN_eV": 0.12, "to_add_for_a_free_energy_eV": {"against": "1 bar of N₂ and 0.2 bar of O₂"}}, {"charge": "0", "starting_structures": "7, of which 1 shared their charge with a band, or had no bond to hold it", "its_anions": [{"atom": "N", "its_metals_(and_how_many_O_each_has)": "Zn at 1.87 Å (3 O), Ga at 1.88 Å (3 O), Ga at 1.91 Å (3 O)", "Bader_charge_e": -1.16, "spin": 0.75}], "atoms_with_at_least_0.1_of_the_hole's_spin": [{"atom": "N", "its_metals_(and_how_many_O_each_has)": "Zn at 1.87 Å (3 O), Ga at 1.88 Å (3 O), Ga at 1.91 Å (3 O)", "Bader_charge_e": -1.16, "spin": 0.75, "is_the_defect's_own_atom": true}], "from_the_chosen_site_Å": 0.06, "film's_change": {"furthest_move": "O by 0.16 Å"}, "atoms_within_3.5_Å_xyz": "N 0.00 0.00 0.00; Zn -1.36 -1.28 -0.19; Ga -0.38 1.52 -1.04; Ga 1.79 -0.35 0.56; O 2.35 -0.70 -1.13; O -1.02 0.66 2.52; O 2.18 1.13 1.62; O 0.11 1.04 -2.76; O -2.16 1.99 -0.96; Ga 0.77 0.94 2.87; O 0.68 2.98 -0.67; O -2.96 -0.64 0.87; O 2.06 -1.79 1.68; Zn 1.86 0.36 -2.72; O -1.25 -3.20 0.13", "formation_energy_eV": {"r²SCAN": 4.21, "HSE06": 4.31, "DD-PBE0": 4.32, "HISS": 4.37, "HSE06, relaxed": 4.31}}, {"charge": "−1", "starting_structures": "21", "it_is": "a nitride ion", "its_anions": [{"atom": "N", "its_metals_(and_how_many_O_each_has)": "Zn at 1.88 Å (2 O), Ga at 1.89 Å (3 O), Ga at 1.90 Å (3 O), Ga at 2.09 Å (4 O)", "Bader_charge_e": -1.59}], "from_the_chosen_site_Å": 0.58, "film's_change": {"furthest_move": "Zn by 0.61 Å", "move_over_0.5_Å": "1 Zn", "bonds_broken": "1 Zn–O"}, "atoms_within_3.5_Å_xyz": "N 0.00 0.00 0.00; Zn -1.20 -1.44 -0.19; Ga -0.45 1.21 -1.37; Ga 1.83 -0.52 -0.04; Ga 0.42 0.58 1.96; O 2.23 0.91 1.08; O -1.41 0.42 2.43; O 2.24 -1.00 -1.72; O 2.02 -2.02 1.05; O 0.54 2.78 -1.23; O -2.23 1.77 -1.38; O -0.08 0.69 -3.14; O -3.07 -0.87 0.38", "its_own_atoms'_wavenumbers_cm⁻¹": [701, 649, 482], "highest_filled_Kohn–Sham_level,_where_it's_over_the_valence_edge_and_lies_at_the_defect,_from_the_conduction_edge_eV": {"HSE06": -2.21, "DD-PBE0": -3.25, "HISS": -3.07, "HSE06, relaxed": -2.24}, "formation_energy_eV": {"r²SCAN": 3.69, "HSE06": 3.49, "DD-PBE0": 3.08, "HISS": 3.3, "HSE06, relaxed": 3.45}, "of_which_the_images'_correction_in_r²SCAN_eV": 0.11, "to_add_for_a_free_energy_eV": {"against": "1 bar of N₂ and 0.2 bar of O₂", "100 °C": -0.05}}], "between_the_charges'_forms_in_r²SCAN_Å": {"+1 and 0": 1.3, "+1 and −1": 0.8, "0 and −1": 0.6}, "levels_from_the_conduction_edge_eV": {"(+1/−1)": {"r²SCAN": -0.36, "HSE06": -0.52, "DD-PBE0": -0.97, "HISS": -0.92, "HSE06, relaxed": -0.54}, "(+1/0)": {"r²SCAN": -0.21, "HSE06": -0.21, "DD-PBE0": -0.69, "HISS": -0.77, "HSE06, relaxed": -0.22}, "(0/−1)": {"r²SCAN": -0.52, "HSE06": -0.83, "DD-PBE0": -1.24, "HISS": -1.07, "HSE06, relaxed": -0.86}}, "those_levels_over_the_valence_edge_eV": {"(+1/−1)": {"r²SCAN": 1.35, "HSE06": 2.35, "DD-PBE0": 2.97, "HISS": 2.9, "HSE06, relaxed": 2.38}, "(+1/0)": {"r²SCAN": 1.51, "HSE06": 2.66, "DD-PBE0": 3.25, "HISS": 3.06, "HSE06, relaxed": 2.7}, "(0/−1)": {"r²SCAN": 1.2, "HSE06": 2.04, "DD-PBE0": 2.7, "HISS": 2.75, "HSE06, relaxed": 2.06}}, "correlation_energy_U,_the_second_electron's_level_less_the_first's_eV": {"r²SCAN": -0.31, "HSE06": -0.62, "DD-PBE0": -0.55, "HISS": -0.31, "HSE06, relaxed": -0.64}, "stablest_of_these_charges_at_the_conduction_edge,_before_any_hop": {"r²SCAN": "−1", "HSE06": "−1", "DD-PBE0": "−1", "HISS": "−1", "HSE06, relaxed": "−1"}, "those_methods_agree_on_it": true, "note_on_the_runs": "A run of rough relaxations has up to four, with the time of all and the steps of the longest.", "run_times": ["rough r²SCAN relaxations of a search, in our DFT code, 31 runs (171 atoms): 79 to 1,742 s each on 4 vCPUs (AMD EPYC, Intel Xeon).", "relaxations with a learned potential, and not DFT, 2 runs (171 atoms): 6 to 8 s each on one shared H100.", "r²SCAN relaxation and single point, in our DFT code, 5 runs (171 atoms): 171 to 502 s each on 8 vCPUs (AMD EPYC, Intel Xeon).", "single points in HSE06, DD-PBE0, HISS, with the search for lower states, in our DFT code, 3 runs (171 atoms): 41 to 86 s each on one H100.", "HSE06 relaxation and single point, in our DFT code, 3 runs (171 atoms): 24 to 43 s each on one H100.", "r²SCAN force constants by finite differences, in our DFT code, 3 runs (171 atoms): 241 to 708 s each on 8 vCPUs (AMD EPYC, Intel Xeon).", "the molecule N₂ in each method, with its modes, in our DFT code (2 atoms): 206 s on 8 vCPUs (AMD EPYC).", "the molecule O₂ in each method, in our DFT code (2 atoms): 88 s on one H200.", "rough r²SCAN relaxations of a search, in our DFT code (171 atoms): 32 s on 8 vCPUs (AMD EPYC).", "single points in HSE06, DD-PBE0, HISS, with the search for lower states, in our DFT code (171 atoms): 49 s on one H200.", "HSE06 relaxation and single point, in our DFT code (171 atoms): 24 s on one H200.", "single points in r²SCAN, HSE06, DD-PBE0, HISS, with the search for lower states, in our DFT code (171 atoms): 123 s on one H200.", "single points in HSE06, with the search for lower states, in our DFT code (171 atoms): 39 s on one H200."]}